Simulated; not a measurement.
{"formula": "HfCl4", "space_group": "C2/c", "property": "Bader charges", "method": {"name": "r²SCAN+rVV10, with Bader's analysis of the density", "program": "our DFT code", "known_error": "In our tests on over 100 crystals, our DFT code's and VASP's mean charges of an element differed by 0.01 e in the median, and by about 0.3 e at most, in perchlorates, where our DFT code's match a calculation with all the electrons."}, "notes": ["Sites are numbered by element in the order of the structure's list, and are given only where an element's atoms differ by 0.05 e or more.", "A Bader charge is not an oxidation state: in a salt it's usually smaller, and in an alloy it also counts how the atoms share the space.", "Our own script averages the atoms' charges, and gives any maximum of the density on a bond between two like atoms of a non-metal or metalloid to those atoms.", "The values leave out spin–orbit coupling.", "The remaining notes are on the crystal's structure and ground state.", "The gap of a halide in r²SCAN+rVV10 is typically 25 to 35% too narrow, by our tests."], "structure": {"cell": {"a": 7.139, "b": 14.648, "c": 6.161, "beta": 123.63}, "sites": [["Hf", "4e", 0, 0.0822, 0.25], ["Cl", "8f", 0.2303, 0.0545, 0.7264], ["Cl", "8f", 0.2519, 0.1826, 0.2562]], "relaxed_in": "r²SCAN+rVV10", "starting_structure": "a calculated one from the Alexandria database"}, "values": {"mean_charges_e": {"Hf": 2.45, "Cl": -0.61}, "charges_of_unlike_sites_e": {"Cl1": -0.65, "Cl2": -0.57}, "mean_basin_volumes_Å3": {"Hf": 11.7, "Cl": 30.5}}, "ground_state": {"method": "r²SCAN+rVV10", "program": "our DFT code", "energy_above_hull_meV_per_atom": 0, "magnetic_order": "none"}, "run_times": {"this_property": ["Our DFT code, r²SCAN+rVV10 single point with Bader charges (10 atoms, 144 k-points): 5 s on 16 vCPUs (AMD EPYC)."]}}